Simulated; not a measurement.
{"formula": "TiMn4Ga", "space_group": "C2/m", "property": "orbital make-up of the electronic states", "method": {"name": "r²SCAN, with Löwdin's projections of the states", "program": "our DFT code", "known_error": "In our tests on 61 crystals, our DFT code and VASP agreed within 0.05 eV on a centre and 1 point on a share nine times in ten, but another choice of orbitals often changes a share by 10 to 60% of itself, and typically moves a centre by 0.1 eV, or by 0.3 for an early metal's d and 0.7 for a metal's p."}, "notes": ["Our DFT code projects the states on free atoms' orbitals, made orthogonal by Löwdin's method, and our own script averages over energy, so counts and shares are approximate.", "A shell's centre is the mean energy of the middle 80% of its filled states, over all its element's atoms, and its marks are the means around their 10% and 90% points. Its count includes its share of the bonds, so a formally empty shell has one too.", "Energies are from the Fermi level, and states are counted down to −12 eV, or −17 for Ti 3d, Ga 4s and Ga 4p. A shell may have gaps between its marks, so its centre is a mean and needn't be a level. Weight in a distant band can pull a mark far out, and the centre too.", "Densities of states are of both spins, and are converged to about 5%, except beside narrow peaks and in dips. Those at the Fermi level are averaged over about 0.1 eV, so beside a steep edge they take in its tail.", "The rest of the states lies in shells that aren't named, such as most elements' outer s, or in no orbital, as between the atoms. Most metals' empty p shells aren't projected on, so their neighbours' counts and shares take in part of that weight.", "The remaining notes are on the crystal's structure and ground state.", "r²SCAN can give a metal moments that are too large, or that the real one lacks, and can choose the wrong order.", "r²SCAN's large moments on Mn made several metals' volumes over 5% too large in our tests."], "caution": "The crystal's structure or ground state is in some doubt; see the notes after the results.", "values": {"filled_shells": {"Ti 3d": {"electrons_per_atom": 3.0, "centre_eV": -1.66, "lower_mark_eV": -4.1, "upper_mark_eV": -0.3}, "Mn 3d": {"electrons_per_atom": 5.6, "centre_eV": -2.85, "lower_mark_eV": -4.2, "upper_mark_eV": -1.0}, "Ga 4s": {"electrons_per_atom": 1.4, "centre_eV": -7.21, "lower_mark_eV": -8.9, "upper_mark_eV": -2.4}, "Ga 4p": {"electrons_per_atom": 3.0, "centre_eV": -3.34, "lower_mark_eV": -5.7, "upper_mark_eV": -0.9}}, "states_at_the_fermi_level_per_eV_per_atom": 0.74, "mean_states_per_eV_per_atom_in_ranges_from_the_fermi_level": {"−1.5 to 0 eV": 0.8, "−0.3 to 0 eV": 0.59, "0 to 0.3 eV": 0.71, "0 to 1.5 eV": 0.99}, "shares_at_the_fermi_level_percent": {"Mn 3d": 46, "Ti 3d": 30, "Ga 4p": 8, "Ga 4s": 1, "the rest": 15}, "states_at_the_fermi_level_per_eV_per_atom_of_its_element": {"Ti 3d": 1.36, "Mn 3d": 0.51, "Ga 4s": 0.038, "Ga 4p": 0.34}}, "structure": {"cell": {"a": 8.65, "b": 3.981, "c": 5.438, "beta": 110.91}, "sites": [["Ti", "2a", 0, 0, 0], ["Mn", "4i", 0.3379, 0, 0.1638], ["Mn", "4i", 0.3262, 0, 0.6563], ["Ga", "2c", 0, 0, 0.5]], "relaxed_in": "r²SCAN", "starting_structure": "a calculated one from the Alexandria database"}, "ground_state": {"method": "r²SCAN", "program": "our DFT code", "energy_above_hull_meV_per_atom": 36, "magnetic_order": "antiferromagnetic", "kind_of_order_is_decided_in_this_method": false}, "notes_on_the_results": {"notes": ["Within 1.5 eV of the Fermi level the density of states, per eV and atom and averaged over about 0.1 eV, is highest (1.60) at the upper end of that range. Within 1.5 eV of the Fermi level it is lowest (0.50) at −0.25 eV.", "The remaining notes are on the crystal's structure and ground state.", "The crystal's relaxation moved far from the starting structure.", "The magnetic order is undecided, since the lowest states are too close to rank with confidence."]}, "run_times": {"this_property": ["Our DFT code, r²SCAN single point with density of states (12 atoms, 350 k-points, 1,944-point k-mesh for the density of states, spin-polarised): 4.5 min on 16 vCPUs (AMD EPYC)."]}}